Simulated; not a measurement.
{"formula": "La3BiCu2O8", "space_group": "P4mm", "property": "dielectric response", "method": {"name": "PBEsol+U (U = 7 eV on Cu) perturbation theory, at 0 K", "program": "dft", "known_error": "In our tests of PBEsol on magnetic insulators, nearly all with a U, the electronic permittivity was typically 17% above the measured one (17 crystals, whose mean errors ran from 5 to 40%), and the static one typically 15% off, mostly too high, and at worst by about 43% (19, many measured at room temperature)."}, "notes": ["HSE06, or a U, can also open a gap in a crystal that is really a metal, and an insulator's response then doesn't apply to it.", "The remaining notes are on the crystal's structure and ground state.", "r²SCAN binds monovalent Cu in oxides too weakly against divalent Cu and the metal, by about 0.1 eV for each Cu atom in our test against measurement. So it makes Cu₂O unstable against CuO and Cu, though the real one is stable.", "Without a U, r²SCAN can turn an insulating oxide or halide with moments into a metal.", "r²SCAN can give a metal moments that are too large, or that the real one lacks, and can choose the wrong order."], "caution": "Some of these results are doubtful; see the notes after them.", "structure": {"cell": {"a": 3.977, "c": 12.587}, "sites": [["La", "1a", 0, 0, 0], ["La", "1a", 0, 0, 0.2972], ["La", "1b", 0.5, 0.5, 0.5021], ["Bi", "1b", 0.5, 0.5, 0.7989], ["Cu", "1a", 0, 0, 0.6477], ["Cu", "1b", 0.5, 0.5, 0.1441], ["O", "2c", 0.5, 0, 0.141], ["O", "2c", 0.5, 0, 0.3955], ["O", "2c", 0.5, 0, 0.6426], ["O", "2c", 0.5, 0, 0.8927]], "relaxed_in": "r²SCAN", "starting_structure": "a calculated one, made by putting other elements into a structure from the Materials Project or the Crystallography Open Database and relaxing it with the learned potential PET-OMat"}, "values": {"static_permittivity": null, "electronic_permittivity": null, "ionic_permittivity": null, "refractive_index": null, "principal_refractive_indices": null, "birefringence": null, "reflectance_below_the_gap": null, "electronic_polarisability_Å3_per_formula_unit": null, "static_permittivity_tensor": null, "electronic_permittivity_tensor": null, "born_charges_e": null, "infrared_active_frequencies_cm-1": null, "permittivity_that_each_adds": null, "other_optical_frequencies_cm-1": null, "highest_polar_longitudinal_frequency_cm-1": null}, "ground_state": {"method": "r²SCAN", "program": "dft", "energy_above_hull_meV_per_atom": 39, "magnetic_order": "antiferromagnetic"}, "notes_on_the_results": {"notes": ["No permittivity is given. In r²SCAN the gap is under 0.3 eV, so the crystal was relaxed again in PBEsol+U, with a U of 7 eV on Cu. These results are for that crystal, and the structure that is given is the one from which it began. The new cell is 1.8% smaller. In PBEsol+U the crystal has no gap, so it screens a steady field completely.", "The crystal has no gap in r²SCAN, and a separate run found one of 1.55 eV in HSE06. Spin–orbit coupling, which is left out, may narrow or close this gap. In our tests on 266 insulators with bismuth, it took 0.45 eV off the gap in the median, and up to 1.7."]}, "run_times": {"this_property": ["PBEsol+U single point, 2 runs (28 atoms, 32 k-points, spin-polarised): 44 to 48 s each on 4 vCPUs (AMD EPYC).", "PBEsol+U single point (28 atoms, 256 k-points, spin-polarised): 55 s on 16 vCPUs (AMD EPYC).", "PBEsol+U search for the lowest filling of the orbitals (28 atoms, 8 k-points, spin-polarised, light settings): 10 min on 4 vCPUs (AMD EPYC).", "PBEsol+U relaxation (28 atoms, 100 k-points, spin-polarised, 7 steps): 58 s on 16 vCPUs (AMD EPYC).", "PBEsol+U single point with band energies, 2 runs (28 atoms, 256 k-points, spin-polarised): 61 s (bands at 15 k-points) and 2.2 min (bands at 123 k-points) on 16 vCPUs (AMD EPYC).", "Together these used 2.2 vCPU-hours."]}}